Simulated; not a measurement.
{"formula": "MnGeO", "space_group": "Cm", "property": "Bader charges", "method": {"name": "r²SCAN, with Bader's analysis of the density", "program": "our DFT code", "known_error": "In our tests on over 100 crystals, our DFT code's and VASP's mean charges of an element differed by 0.01 e in the median, and by about 0.3 e at most, in perchlorates, where our DFT code's match a calculation with all the electrons."}, "notes": ["Sites are numbered by element in the order of the structure's list, and are given only where an element's atoms differ by 0.05 e or more.", "A Bader charge is not an oxidation state: in a salt it's usually smaller, and in an alloy it also counts how the atoms share the space.", "Our own script averages the atoms' charges, and gives any maximum of the density on a bond between two like atoms of a non-metal or metalloid to those atoms.", "Electrons between the atoms, as in an electride, count as an atom's unless the density has a maximum there.", "The remaining notes are on the crystal's structure and ground state.", "Without a U, r²SCAN can turn an insulating oxide or halide with moments into a metal.", "r²SCAN can give a metal moments that are too large, or that the real one lacks, and can choose the wrong order.", "r²SCAN's large moments on Mn made several metals' volumes over 5% too large in our tests."], "caution": "The crystal's structure or ground state is in some doubt; see the notes after the results.", "values": {"mean_charges_e": {"Mn": 1.29, "Ge": -0.01, "O": -1.29}, "charges_of_unlike_sites_e": {"Ge1": 0.44, "Ge2": -0.45, "O1": -1.32, "O2": -1.26}, "mean_basin_volumes_Å3": {"Mn": 11.4, "Ge": 21.4, "O": 13.6}}, "structure": {"cell": {"a": 13.21, "b": 2.889, "c": 5.336, "beta": 114.36}, "sites": [["Mn", "2a", 0, 0, 0], ["Mn", "2a", 0.3542, 0, 0.3685], ["Ge", "2a", 0.6441, 0, 0.4902], ["Ge", "2a", 0.6831, 0, 0.0133], ["O", "2a", 0.4874, 0, 0.2545], ["O", "2a", 0.8968, 0, 0.6237]], "relaxed_in": "r²SCAN", "starting_structure": "a calculated one from the Alexandria database"}, "ground_state": {"method": "r²SCAN", "program": "our DFT code", "energy_above_hull_meV_per_atom": 292, "magnetic_order": "antiferromagnetic"}, "notes_on_the_results": {"notes": ["The remaining notes are on the crystal's structure and ground state.", "Another structure of this formula, one from Alexandria in space group Imm2, lies 12 meV per atom below the crystal.", "In its magnetic order, a distortion strains the crystal by up to 0.3% and shifts atoms by up to 0.03 Å, which is averaged out in the structure that is given."]}, "run_times": {"this_property": ["Our DFT code, r²SCAN single point with Bader charges (12 atoms, 560 k-points, spin-polarised): 77 s on 16 vCPUs (AMD EPYC)."]}}